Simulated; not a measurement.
{"fragment": "Hf(NH3)Cp", "formula": "HfC5H8N", "abbreviations": {"Cp": "cyclopentadienyl, C5H5"}, "face": "HfN(100)", "about": "Part of a network of reactions for the thermal atomic layer deposition of HfN on itself. The slab was cut from the crystal at rev-vdW-DF2's lattice (a = 4.529 Å), and is 6.9 Å thick, with its lowest 50% of atoms held and Hf and N outermost. In rev-vdW-DF2 it had the lowest surface energy of 6 endings with the film's own formula, of 6 low-index faces that aren't polar, each in its smallest cell. In rev-vdW-DF2's tests of this slab with Cl, CO and an adatom, a finer k-mesh than the energies' moved an energy of adsorption by up to 0.02 eV (1.1%), a wider cell (where the site was the same) by 0.01 eV (0.6%), and more held layers by 0.07 eV (3.0%), where the percentages are of those energies' mean size. Its low work function can bring the program's warning of density in the vacuum, but 7.5 Å more vacuum moved the energies of NH₃, NH₂ and Br by at most 0.001 eV (0.1% of their binding). Vibrations are taken on a rigid slab, so by the reduced mass the stretch of a bond to one of its N, other than H's, can be a quarter or more too low.", "method": "Plane-wave PAW DFT. rev-vdW-DF2 made the structures and vibrations, from starts that learned potentials proposed, and r²SCAN+rVV10, optB88-vdW and RPBE are single points on those structures. optB88-vdW is close kin to rev-vdW-DF2, so their agreement shows little, and RPBE has no dispersion, so it binds large fragments too weakly. A star marks what is adsorbed. Each fragment is alone in its cell on a clean face, where a film that grows is crowded and rough. Energies are electronic, with no zero-point energy unless they say so. The slab is Hf40N40, with its lowest 40 atoms held, in a cell of 1.03 nm² by 25 Å, with a dipole correction. Its k-mesh is 2×2 shifted for structures and 3×3 for energies, which are extrapolated from a Gaussian smearing of 0.2 eV. Each energy had a search for lower electronic states. rev-vdW-DF2's also tested for a magnet, and the other methods have spin only where it found one. Free molecules and solids were relaxed in rev-vdW-DF2 too, in cells and meshes of their own, and each method has one cutoff for them and the slab. Atoms count as bonded within 1.22 times the sum of their covalent radii plus 0.1 Å, and hollows of different stacking aren't told apart. Wavenumbers are with the slab held still, so by the reduced mass the stretch of a bond to one of its atoms is too low, by up to about half where that atom is much the lighter.", "search": "The learned potential PET-MAD relaxed 112 starts, which were made by docking it at random sites. It then tried 96 changes to the lowest. Another learned potential relaxed 144 more starts. DFT relaxed 5 of the proposed structures.", "known_errors": ["Against 9 binding energies of H, O and small molecules on Ru, Rh and Ir, derived from measurements, the mean absolute error was 0.33 eV (29% of the mean size) in rev-vdW-DF2, 0.49 (43%) in r²SCAN+rVV10, 0.33 (29%) in optB88-vdW and 0.29 (25%) in RPBE. In rev-vdW-DF2, all of them were too strong. RPBE's error is mostly that of NH₃ and two alkanes, which it binds too weakly or not at all. In rev-vdW-DF2, 7 differences between them of over 0.2 eV (0.61 on average) were 25% off, and 100% had the right sign. So rev-vdW-DF2 missed our pass mark (0.2 eV and 25%, with differences under 50% off and 85% right in sign). Trends between faces are barely tested. No measured case had a halogen, a precursor or a large ligand, or was on Mo or a compound.", "In all 26 whole reactions that were checked against tabulated enthalpies (of metal halides, carbonyls and RuO₄), all four methods put the way from the gaseous precursor to the film too far uphill, by a mean 1.6 to 1.9 eV a molecule (47% to 57% of the mean size). Their spread doesn't show this error, and how it's shared among the steps is unknown.", "A random 75 early fragments were searched again, about three times as hard and from another seed. In rev-vdW-DF2 that found a state over 0.1 eV lower (3% of a mean formation energy) in 6 of them, by at most 0.8 eV. The larger ones among them had had about 50 to 65 starts on PET-MAD, where later ones have 112."], "first_starts_that_became_something_else_on_PET-MAD": {"HfH(cyclo[CCHCHCHCH])(NH3)*": 1}, "formation_energy_eV": {"reaction": "Hf(solid) + 5 CH4(g) + NH3(g) → Hf(NH3)(Cp)* + 7.5 H2(g)", "rev-vdW-DF2": 4.39, "r²SCAN+rVV10": 4.86, "optB88-vdW": 4.23, "RPBE": 6.34, "range": "2.11 eV, 43% of their mean size (0.63 eV without RPBE)", "signs": "agree"}, "in_rev-vdW-DF2": {"bonded": "Hf to 4 Hf and 1 N; C to 1 Hf; H to 1 Hf", "bonds_to_the_slab_Å": {"Hf1–N(s)": [2.16], "Hf1–Hf(s)": [3.16, 3.16, 3.19, 3.21], "C8–Hf(s)": [2.67], "H9–Hf(s)": [2.32]}, "own_bonds_Å": {"Hf1–C2": 2.54, "Hf1–C4": 2.54, "C2–C4": 1.43, "Hf1–C6": 2.49, "C4–C6": 1.41, "Hf1–C8": 2.45, "C6–C8": 1.44, "Hf1–C10": 2.48, "C2–C10": 1.41, "C8–C10": 1.44, "Hf1–N12": 2.34}, "bader_charge_e": 0.27, "bader_charges_e": {"Hf1": 1.11, "C2": -0.15, "C4": -0.15, "C6": -0.15, "C8": -0.33, "C10": -0.15, "N12": -1.14}, "work_function_eV": {"clean": 2.87, "with_it": 2.47}, "d_band_centre_of_the_bonded_atoms_when_clean_eV": 1.44, "largest_move_of_a_slab_atom_Å": 0.12, "wavenumbers_cm-1": "35 50 64 83 91 97 120 125 154 232 250 297 327 458 530 577 582 726 744 787 797 815 851 892 958 983 1031 1046 1093 1159 1222 1320 1354 1393 1411 1548 1560 2922 3106 3120 3142 3147 3216 3315 3320", "poses_and_their_eV_above_it_on_the_structures_mesh": [["Hf to 4 Hf and 1 N; C to 1 Hf; H to 1 Hf", 0.0], ["Hf to 4 Hf and 1 N; C to 1 Hf (×2)", 0.11]], "structure_Å": "Hf1 0.00 0.00 2.12; C2 0.19 -1.28 4.31; H3 1.03 -1.06 4.97; C4 -1.08 -0.64 4.33; H5 -1.40 0.15 5.02; C6 -1.87 -1.16 3.28; H7 -2.90 -0.92 3.05; C8 -1.07 -2.15 2.59; H9 -1.50 -2.98 2.01; C10 0.21 -2.21 3.24; H11 1.02 -2.89 2.99; N12 0.86 1.79 3.37; H13 0.82 1.68 4.40; H14 1.84 1.95 3.11; H15 0.35 2.65 3.12; Hf(s) 2.06 -1.06 -0.03; Hf(s) -1.04 -2.08 -0.08; Hf(s) 1.02 2.03 -0.11; Hf(s) -2.08 1.01 -0.03; N(s) -0.01 -0.02 -0.04"}, "doubts": ["Some of these results are doubtful; see the notes after them."], "notes_on_the_results": {"doubts": ["In DFT 1 of its 5 starts didn't stay whole, and the lowest of those became Hf(Cp)* + NH3*, so this minimum may be a high and short-lived one, whose energy is no guide to how strongly the face binds it."]}, "run_times": ["a search for a fragment's poses with the learned potential PET-MAD (95 atoms): 707 s on 16 vCPUs (AMD EPYC).", "relaxations with a learned potential, and not DFT (95 atoms): 30 s on one shared H100.", "rev-vdW-DF2 relaxation of a slab, 6 runs (80 to 95 atoms): 41 to 917 s each on 16 vCPUs (AMD EPYC, Intel Xeon).", "rev-vdW-DF2 single point on a slab, with a search for lower electronic states, 3 runs (80 to 95 atoms): 50 to 641 s each on 16 vCPUs (AMD EPYC, Intel Xeon).", "r²SCAN+rVV10 single point on a slab, with a search for lower electronic states, 2 runs (80 to 95 atoms): 185 to 257 s each on 16 vCPUs (AMD EPYC).", "optB88-vdW single point on a slab, with a search for lower electronic states, 2 runs (80 to 95 atoms): 68 to 105 s each on 16 vCPUs (AMD EPYC).", "RPBE single point on a slab, with a search for lower electronic states, 2 runs (80 to 95 atoms): 54 to 60 s each on 16 vCPUs (AMD EPYC).", "rev-vdW-DF2 force constants of an adsorbate by finite differences in the DFT code, 3 runs (95 atoms): 821 to 1,431 s each on 16 vCPUs (AMD EPYC, Intel Xeon)."]}